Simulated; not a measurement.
{"formula": "Hf6RuIr5", "space_group": "P2/m", "property": "Mössbauer parameters", "of": {"nucleus": "99Ru"}, "method": {"name": "r²SCAN", "program": "dft", "known_error": "In our tests its isomer shifts missed 11 measured ones by 0.06 mm/s on average, of a range of 1.9."}, "notes": ["The parameters are for atoms at rest. Velocities are for the γ ray of 89.4 keV. The coupling is eQVzz, for the excited level's tabulated quadrupole moment Q of +231 mb (Stone, IAEA, INDC(NDS)-0833, 2021).", "The isomer shift is against Ru metal, from the density at the nucleus by a straight line that is fitted to the measured shifts of 11 sites. Four of those are complex ions, which we calculated in salts of our own choice. We haven't compared this nucleus's calculated couplings with measured ones.", "Spin–orbit coupling is left out, which can move the gradients at and beside Hf and Ir. In our tests it moved some heavy elements' by next to nothing, and Bi's in Bi₂Se₃ by over half."], "values": {"sites": {"Ru": {"isomer_shift_mm_per_s": -0.17, "quadrupole_coupling_mm_per_s": 0.38, "Vzz_1e21_V_per_m2": 4.92, "asymmetry": 0.42, "Vzz_axis": "at 47° to its shortest bond (to Hf)"}}}, "structure": {"cell": {"a": 4.732, "b": 6.201, "c": 7.32, "beta": 104.92}, "sites": [["Hf", "2i", 0, 0.2502, 0], ["Hf", "4o", 0.3587, 0.2499, 0.6626], ["Ru", "1d", 0.5, 0, 0], ["Ir", "1e", 0.5, 0.5, 0], ["Ir", "2m", 0.1183, 0, 0.317], ["Ir", "2n", 0.1148, 0.5, 0.3179]], "relaxed_in": "r²SCAN", "starting_structure": "a calculated one from the Alexandria database"}, "ground_state": {"method": "r²SCAN", "program": "dft", "energy_above_hull_meV_per_atom": 73, "magnetic_order": "none"}, "notes_on_the_results": {"notes": ["By Löwdin's projections, Ru's d orbitals hold 7.41 electrons, and dxy + dx²−y² − (dxz + dyz)/2 − dz² is 0.00, with z along the axis of Vzz. These counts move charge from anions to cations, so they compare only between sites with like neighbours, and to about 0.03 electron. A positive imbalance makes Vzz more positive, but uneven p orbitals, which aren't counted, often outweigh it."]}, "run_times": {"this_property": ["r²SCAN single point with electric field gradients, 2 runs (12 atoms): 34 s (420 k-points) and 80 s (924 k-points) on 16 vCPUs (Intel Xeon).", "r²SCAN single point (12 atoms, 420 k-points): 37 s on 16 vCPUs (Intel Xeon).", "Together these used 40 vCPU-minutes."]}}